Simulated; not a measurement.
{"material": "amorphous Sn₅₇In₂₀Si₁₄Zn₉ oxide", "nominal_atomic_percent": {"In": 7.12, "O": 64.41, "Si": 4.98, "Sn": 20.28, "Zn": 3.2}, "how_its_cells_were_made": "The learned potential PET-MAD-S 1.6 cooled 6 melts of about 99 atoms (starting temperature 3300 to 3900 K) at 72 to 86 K/ps, with its pressure corrected to DFT's, to 45% of their starting temperature, and then to 300 K in a few ps. VASP, in r²SCAN+rVV10 without spin, then relaxed each glass's atoms and volume at 0 K. Springs kept the hot anions from pairing. So fast a quench leaves more disorder than a real glass has, and the composition may really crystallise or unmix.", "cell": "Number 5 of 6. One cell's values scatter about the glass's.", "atoms_in_the_cell": {"In": 8, "O": 67, "Si": 5, "Sn": 21, "Zn": 3}, "structure": {"method": "A learned potential's quench, last relaxed in r²SCAN+rVV10 by our DFT code.", "cubic_cell_side_angstrom": 11.024, "positions_angstrom": {"In": [[6.7, 3.35, 9.99], [4.7, 9.24, 8.24], [10.28, 0.16, 6.44], [4.3, 4.59, 4.64], [10.47, 5.9, 3.04], [2.24, 9.21, 11.01], [10.06, 0.66, 9.66], [1.42, 4.13, 6.73]], "O": [[6.93, 1.25, 9.56], [4.77, 2.67, 5.91], [4.01, 10.7, 0.77], [3.06, 8.43, 9.39], [7.06, 0.96, 5.47], [7.41, 8.78, 3.11], [0.59, 7.41, 7.6], [8.04, 10.3, 7.73], [2.35, 3.59, 4.9], [5.22, 2.33, 0.33], [9.75, 1.36, 0.64], [0.34, 8.2, 10.77], [2.83, 0.63, 5.74], [8.59, 3.42, 5.56], [2.16, 0.13, 2.96], [0.08, 2.07, 5.56], [0.35, 2.15, 2.99], [0.87, 4.78, 10.81], [10.62, 4.66, 7.55], [1.35, 7.96, 4.79], [9.19, 4.25, 3.25], [2.47, 2.76, 7.87], [6.03, 5.2, 9.5], [3.55, 6.54, 4.16], [2.67, 8.6, 1.93], [7.69, 3.01, 0.9], [9.17, 9.57, 10.22], [10.13, 7.87, 2.73], [0.62, 10.49, 5.02], [7.06, 7.89, 8.27], [9.5, 6.82, 9.26], [7.76, 7.86, 0.81], [9.13, 10.39, 4.85], [4.08, 9.37, 4.39], [2.31, 5.5, 8.76], [10.96, 10.36, 8.24], [5.22, 7.8, 1.94], [5.74, 0.1, 3.35], [3.9, 2.15, 3.23], [3.71, 0.94, 9.26], [7.26, 0.32, 1.0], [9.55, 5.72, 1.02], [5.79, 9.68, 9.92], [1.55, 5.99, 2.99], [2.07, 2.1, 0.92], [0.36, 5.62, 5.12], [0.26, 2.3, 9.37], [5.28, 0.08, 7.31], [6.26, 3.7, 3.8], [8.42, 1.51, 3.01], [5.93, 5.49, 5.77], [9.16, 1.54, 7.71], [7.12, 6.08, 2.75], [3.21, 3.79, 10.5], [8.18, 5.52, 7.16], [2.93, 9.1, 7.03], [8.96, 6.47, 4.83], [6.8, 8.86, 5.88], [4.12, 4.76, 2.33], [1.14, 0.01, 10.75], [2.98, 6.36, 0.22], [6.88, 3.05, 7.74], [8.84, 3.87, 9.59], [2.52, 5.9, 6.18], [9.34, 8.3, 6.99], [10.51, 10.22, 2.01], [4.65, 7.18, 7.66]], "Si": [[8.26, 1.53, 1.37], [6.83, 7.61, 2.19], [1.88, 6.42, 4.64], [7.79, 8.82, 7.13], [2.36, 5.2, 10.34]], "Sn": [[5.68, 1.88, 4.3], [3.83, 1.48, 7.25], [1.92, 1.74, 4.3], [6.26, 6.01, 7.74], [3.76, 3.08, 1.41], [5.62, 0.41, 10.83], [7.22, 10.17, 4.44], [3.98, 10.06, 2.6], [10.51, 8.52, 8.9], [0.63, 0.74, 1.54], [2.36, 9.62, 5.27], [9.71, 2.53, 4.13], [9.76, 8.64, 0.97], [10.11, 5.24, 10.22], [2.11, 2.03, 9.86], [7.09, 1.03, 7.55], [7.58, 5.06, 4.65], [3.42, 6.69, 2.13], [2.62, 7.2, 7.79], [10.05, 6.41, 6.54], [8.86, 3.59, 7.58]], "Zn": [[8.02, 4.7, 1.66], [10.53, 9.38, 3.85], [7.36, 8.63, 10.11]]}}, "density": {"method": "The volume that VASP's r²SCAN+rVV10 gave after the learned potential's quench.", "known_error": "It was 4% from the measured density (root mean square) in 45 oxide glasses and dense films.", "g_per_cm3": 5.97}, "thermal_conductivity": {"method": "Calculated by the harmonic theory of Allen and Feldman, in r²SCAN+rVV10 without spin, by our plane-wave PAW DFT code. That relaxed the cell's atoms again at its volume, to 0.003 eV/Å, and found its force constants by perturbation theory, at 500 eV and Γ. They were interpolated to 4×4×4 wavevectors, with the long-ranged forces of the Born charges. A mode's diffusivity sums its couplings to the others by the heat flux, and we gave that sum's delta function a Gaussian's standard deviation of 1.1 meV, which is four spacings of the lower half of the modes. The modes have Bose–Einstein statistics, and the structure is frozen at every temperature. Anharmonicity, the long free paths of sound waves, any electrons' heat and a film's interfaces are left out.", "known_error": "It usually reads low, and it failed its check on films. For about 55 bulk oxide glasses at room temperature, it gave a median 0.8 of the measured value, and 0.65 to 1.1 for eight in ten. About a quarter of those were measured as diffusivities, which we multiplied by our own heat capacities. For 19 oxide and nitride films the median was 0.8 too, but that range was 0.5 to 1.6, and it predicted the changes between one laboratory's films no better than assuming none. In–Zn and In–Ga–Zn oxides read 0.45 to 0.75, and no oxide of Hf or Zr could be checked. Other temperatures are nearly unchecked, and the cold values can be much lower still, as Si₃N₄'s was at 100 K.", "cautions": ["Some of these results are doubtful; see the notes after them."], "at_300_k_w_per_m_k": 0.721, "along_x_y_and_z_at_300_k_w_per_m_k": [0.726, 0.704, 0.734], "by_temperature_w_per_m_k": {"100 K": 0.419, "150 K": 0.542, "200 K": 0.624, "250 K": 0.681, "300 K": 0.721, "400 K": 0.771, "500 K": 0.798, "600 K": 0.814}, "notes_on_the_results": {"cautions": ["In this cell, some interpolated modes away from Γ are imaginary, and are left out."]}}, "dielectric_response": {"method": "Perturbation theory in r²SCAN+rVV10 by our DFT code, on a shifted 2×2×2 mesh, with the ions' part from the harmonic modes at Γ. One soft mode can dominate that part in a cell.", "known_error": "These weren't themselves checked against measurements. In 356 oxide cells both constants were a median 2% above those of a method in VASP, whose static constant erred by about 25% against measured oxides. That one was 1.6 to 1.8 times too high for five of nine films with much La or Zr, and only 0.4 to 0.6 of the four highest measured constants, those of Nb₂O₅, SrTa₂O₆, LaLuO₃ and a bismuth borate.", "electronic_dielectric_constant": 3.95, "static_dielectric_constant": 15.9, "mean_born_charges_e": {"In": 3.37, "O": -2.0, "Si": 3.4, "Sn": 3.98, "Zn": 2.17}}, "run_times": ["r²SCAN+rVV10 relaxation, perturbation theory with a field and Allen–Feldman sums in our DFT code (104 atoms): 780 s on 16 vCPUs (AMD EPYC)."]}